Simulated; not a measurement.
{"formula": "Ti3TaNb", "space_group": "C2/m", "property": "orbital make-up of the electronic states", "method": {"name": "r²SCAN, with Löwdin's projections of the states", "program": "our DFT code", "known_error": "In our tests on 61 crystals, our DFT code and VASP agreed within 0.05 eV on a centre and 1 point on a share nine times in ten, but another choice of orbitals often changes a share by 10 to 60% of itself, and typically moves a centre by 0.1 eV, or by 0.3 for an early metal's d and 0.7 for a metal's p."}, "notes": ["Our DFT code projects the states on free atoms' orbitals, made orthogonal by Löwdin's method, and our own script averages over energy, so counts and shares are approximate.", "A shell's centre is the mean energy of the middle 80% of its filled states, over all its element's atoms, and its marks are the means around their 10% and 90% points. Its count includes its share of the bonds, so a formally empty shell has one too.", "Energies are from the Fermi level, and states are counted down to −17 eV. A shell may have gaps between its marks, so its centre is a mean and needn't be a level. Weight in a distant band can pull a mark far out, and the centre too.", "Densities of states are of both spins, and are converged to about 5%, except beside narrow peaks and in dips. Those at the Fermi level are averaged over about 0.1 eV, so beside a steep edge they take in its tail.", "The rest of the states lies in shells that aren't named, such as most elements' outer s, or in no orbital, as between the atoms. Most metals' empty p shells aren't projected on, so their neighbours' counts and shares take in part of that weight.", "These states are calculated without spin–orbit coupling, which would split Ta 5d."], "caution": "The crystal's structure or ground state is in some doubt; see the notes after the results.", "structure": {"cell": {"a": 16.877, "b": 3.357, "c": 6.441, "beta": 105.06}, "sites": [["Ti", "4i", 0.007, 0, 0.2287], ["Ti", "4i", 0.2063, 0, 0.8347], ["Ti", "4i", 0.4075, 0, 0.4419], ["Ta", "4i", 0.1945, 0, 0.359], ["Nb", "4i", 0.3947, 0, 0.9658]], "relaxed_in": "r²SCAN", "starting_structure": "a calculated one from the Alexandria database"}, "values": {"filled_shells": {"Ti 3d": {"electrons_per_atom": 2.9, "centre_eV": -1.22, "lower_mark_eV": -2.8, "upper_mark_eV": -0.2}, "Ta 5d": {"electrons_per_atom": 4.1, "centre_eV": -1.74, "lower_mark_eV": -3.3, "upper_mark_eV": -0.4}, "Nb 4d": {"electrons_per_atom": 4.5, "centre_eV": -1.64, "lower_mark_eV": -3.1, "upper_mark_eV": -0.4}}, "states_at_the_fermi_level_per_eV_per_atom": 1.2, "mean_states_per_eV_per_atom_in_ranges_from_the_fermi_level": {"−1.5 to 0 eV": 1.45, "−0.3 to 0 eV": 1.3, "0 to 0.3 eV": 1.18, "0 to 1.5 eV": 1.03}, "shares_at_the_fermi_level_percent": {"Ti 3d": 58, "Nb 4d": 14, "Ta 5d": 14, "the rest": 14}, "states_at_the_fermi_level_per_eV_per_atom_of_its_element": {"Ti 3d": 1.16, "Ta 5d": 0.83, "Nb 4d": 0.84}}, "ground_state": {"method": "r²SCAN", "program": "our DFT code", "energy_above_hull_meV_per_atom": 70, "magnetic_order": "antiferromagnetic", "kind_of_order_is_decided_in_this_method": false}, "notes_on_the_results": {"notes": ["Within 1.5 eV of the Fermi level the density of states, per eV and atom and averaged over about 0.1 eV, is highest (1.70) at −1.15 eV. It stays above half of that from −1.48 to +1.03 eV. Within 1.5 eV of the Fermi level it is lowest (0.49) at +1.25 eV.", "The remaining notes are on the crystal's structure and ground state.", "The magnetic order is undecided, since the lowest states are too close to rank with confidence. Only some starts reach its moments, and DFT often gives such a metal moments that the real one lacks, so this one's may not be real."]}, "run_times": {"this_property": ["Our DFT code, r²SCAN single point with density of states (20 atoms, 198 k-points, 880-point k-mesh for the density of states, spin-polarised): 4.3 min on 16 vCPUs (AMD EPYC)."]}}